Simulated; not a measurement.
{"formula": "CH2HgN5", "space_group": "P2_1/c", "property": "one free layer's structure and bands, and the energy to peel it off the crystal", "method": {"name": "r²SCAN+rVV10, with HSE06 for the gap that is marked so", "program": "dft", "known_error": "In our tests its exfoliation energies lay within the wide scatter of measurements for three crystals and 35% under the one measurement for a fourth, the gaps of 11 monolayers were on average a fifth narrower than tunnelling spectra give on a substrate (which itself narrows them), and the ionisation energies of three dichalcogenides were within 0.15 eV of the usual values on a substrate, so that with the narrow gaps their affinities came out 0.4 to 0.6 eV too large, while wide-gap BN's ionisation energy was 1.5 eV too small. Those tests were all without HSE06."}, "notes": ["The layers touch through hydrogen atoms and may be held by hydrogen bonds, which hold none of the crystals in our tests.", "The layer's other figures leave out spin–orbit coupling.", "The layer was relaxed with about 14 Å of vacuum between its images, keeping its symmetry, and wasn't tested for distortions or unstable vibrations. Its cell is converged to about 0.3% by its stress, with any steps made between relaxations in fixed cells.", "The space group and the ground state are the bulk crystal's, as are the sizes of the errors in the later notes, though their warnings about the method hold for the layer too.", "The remaining notes are on the crystal's structure and ground state.", "The gap in r²SCAN+rVV10 is typically 20 to 30% too narrow, by our tests."], "caution": "Some of these results are doubtful; see the notes after them.", "structure": {"free_layer": {"layer_group_in_its_standard_setting": "p2_1/b11", "cell": {"a": 10.745, "b": 12.697, "gamma": 90.0}, "columns": ["element", "x", "y", "height_Å"], "atoms": [["Hg", 0.4648, 0.0953, -0.025], ["Hg", 0.9648, 0.4048, -0.025], ["Hg", 0.0352, 0.5953, 0.025], ["Hg", 0.5352, 0.9047, 0.025], ["C", 0.2132, 0.2188, -0.069], ["C", 0.7132, 0.2812, -0.069], ["C", 0.2868, 0.7188, 0.069], ["C", 0.7868, 0.7812, 0.069], ["N", 0.1468, 0.1297, -0.122], ["N", 0.6468, 0.3703, -0.122], ["N", 0.3383, 0.2252, -0.051], ["N", 0.8383, 0.2748, -0.051], ["N", 0.1666, 0.3166, -0.05], ["N", 0.6666, 0.1834, -0.05], ["N", 0.266, 0.3825, -0.021], ["N", 0.3675, 0.3294, -0.021], ["N", 0.766, 0.1175, -0.021], ["N", 0.8675, 0.1706, -0.021], ["N", 0.1325, 0.8294, 0.021], ["N", 0.234, 0.8825, 0.021], ["N", 0.6325, 0.6706, 0.021], ["N", 0.734, 0.6175, 0.021], ["N", 0.3334, 0.8166, 0.05], ["N", 0.8334, 0.6834, 0.05], ["N", 0.1617, 0.7252, 0.051], ["N", 0.6617, 0.7748, 0.051], ["N", 0.3532, 0.6297, 0.122], ["N", 0.8532, 0.8703, 0.122], ["H", 0.0525, 0.1341, -0.067], ["H", 0.5525, 0.3659, -0.067], ["H", 0.1886, 0.0585, -0.054], ["H", 0.6886, 0.4415, -0.054], ["H", 0.3114, 0.5585, 0.054], ["H", 0.8114, 0.9415, 0.054], ["H", 0.4475, 0.6341, 0.067], ["H", 0.9475, 0.8659, 0.067]], "relaxed_in": "r²SCAN+rVV10"}, "bulk_crystal": {"cell": {"a": 5.073, "b": 13.016, "c": 6.613, "beta": 104.12}, "sites": [["Hg", "4e", 0.0498, 0.0948, 0.031], ["C", "4e", 0.4349, 0.7218, 0.2381], ["N", "4e", 0.2422, 0.1726, 0.6271], ["N", "4e", 0.3063, 0.2265, 0.1504], ["N", "4e", 0.2864, 0.6347, 0.1874], ["N", "4e", 0.3406, 0.6828, 0.6942], ["N", "4e", 0.4519, 0.1193, 0.7199], ["H", "4e", 0.1215, 0.6406, 0.0631], ["H", "4e", 0.3904, 0.5675, 0.1956]], "relaxed_in": "r²SCAN+rVV10", "starting_structure": "a measured one from the Crystallography Open Database"}}, "values": {"exfoliation_energy_meV_per_Å2": 19.2, "exfoliation_energy_meV_per_atom": 74, "layer_band_gap_eV": 3.65, "layer_gap_is_direct": true, "layer_valence_top_at": "Γ", "layer_conduction_bottom_at": "Γ", "layer_band_gap_hse06_eV": 4.34, "layer_band_gap_with_spin_orbit_eV": 3.58, "layer_ionisation_energy_eV": 5.85, "layer_electron_affinity_eV": 2.2, "layer_magnetic_order": "none", "layer_thickness_between_outermost_nuclei_Å": 0.24, "layer_strain_when_freed_percent": {"least": -2.4, "greatest": 0.7}, "layer_spacing_in_the_crystal_Å": 3.05, "shortest_contact_between_layers_Å": 2.86}, "ground_state": {"method": "r²SCAN+rVV10", "program": "dft", "energy_above_hull_meV_per_atom": 256, "magnetic_order": "none"}, "notes_on_the_results": {"notes": ["Where the edges lie is less sure than the gap, since other valleys may come close.", "In HSE06, by the DFT code, at the same positions and without spin–orbit coupling, the layer's gap is 4.34 eV, direct or nearly so. The crystal's gap in HSE06 is 4.46 eV.", "In the DFT code's r²SCAN+rVV10, the layer's gap is 3.58 eV with spin–orbit coupling and 3.65 eV without.", "The shortest contact between the crystal's layers is Hg–N, which may be partly a chemical bond, unlike those in the van der Waals crystals of our tests."]}, "run_times": {"this_property": ["r²SCAN+rVV10 single point, 17 runs (36 atoms): from 7 s (54 k-points) to 14 s (6 k-points, cell with vacuum) on 16 vCPUs (AMD EPYC), summing to 3.1 min.", "r²SCAN+rVV10 relaxation in a fixed cell, 10 runs (36 atoms): from 26 s (6 k-points, cell with vacuum, 8 steps) to 56 s (54 k-points, 18 steps) on 16 vCPUs (AMD EPYC), summing to 6.9 min.", "r²SCAN+rVV10 single point with band energies, 4 runs (36 atoms, 6 k-points, cell with vacuum): from 33 s (bands at 24 k-points) to 59 s (bands at 47 k-points) on 16 vCPUs (AMD EPYC), summing to 3.0 min.", "HSE06 single point with band energies (36 atoms, 2 k-points, bands at 1 k-point, cell with vacuum): 20 s on 32 vCPUs (AMD EPYC).", "HSE06 single point with band energies (36 atoms, 12 k-points, bands at 4 k-points): 24 s on 16 vCPUs (AMD EPYC).", "r²SCAN+rVV10+SOC single point with band energies (36 atoms, 4 k-points, bands at 10 k-points, cell with vacuum): 40 s on 16 vCPUs (AMD EPYC).", "Together these used 3.9 vCPU-hours."]}}